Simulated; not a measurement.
{"formula": "CaAuInGa", "space_group": "C2/m", "property": "plasma frequency and Fermi velocity", "method": {"name": "r²SCAN", "program": "The DFT code and BoltzTraP2 26.3.1", "known_error": "In our tests on 28 metals, its plasma frequencies missed the measured ones by 13% in the median and were mostly too high, most of all in the magnets Fe and FeSn, at 1.7 and 2.6 times the measured."}, "notes": ["BoltzTraP2 interpolated the bands from 896 irreducible k-points. The sums over the Fermi surface are at 300 K, without spin–orbit coupling. The plasma frequency is Drude's, unscreened. All electrons are taken to have one mean free path λ, which isn't calculated. Correlations that make electrons heavier are left out."], "values": {"plasma_frequency_eV": 4.4, "rms_fermi_velocity_1e5_m_per_s": 7.49, "resistivity_times_mean_free_path_1e-16_ohm_m2": 20.5, "lowest_plasma_frequency_eV": 3.71, "highest_plasma_frequency_eV": 5.13, "resistivity_times_mean_free_path_along_best_axis_1e-16_ohm_m2": 15.4, "resistivity_times_mean_free_path_along_worst_axis_1e-16_ohm_m2": 28.4}, "structure": {"cell": {"a": 10.551, "b": 4.522, "c": 7.245, "beta": 92.28}, "sites": [["Ca", "4i", 0.0825, 0, 0.2734], ["Au", "4i", 0.2064, 0, 0.718], ["In", "4i", 0.3624, 0, 0.0521], ["Ga", "4i", 0.3763, 0, 0.4454]], "relaxed_in": "r²SCAN", "starting_structure": "a calculated one from the Open Quantum Materials Database"}, "ground_state": {"method": "r²SCAN", "program": "dft", "energy_above_hull_meV_per_atom": 1, "magnetic_order": "none"}, "notes_on_the_results": {"notes": ["The plasma frequency is 5.13 eV along b, 4.23 normal to the bc plane and 3.71 along c, with a root mean square of 4.40. On their own k-mesh, these sums have 0.28 states per eV and atom at the Fermi level.", "The resistivity times λ is 15.4 × 10⁻¹⁶ Ω m² along b, 21.8 normal to the bc plane and 28.4 along c, with a harmonic mean of 20.5."]}, "run_times": {"this_property": ["r²SCAN single point with band energies, 5 runs (8 atoms, 288 k-points): from 9 s (bands at 357 k-points) to 22 s (bands at 320 k-points) on 16 vCPUs (AMD EPYC), summing to 87 s.", "BoltzTraP2, band interpolation and Boltzmann transport, 3 runs (8 atoms, 5 bands): from 9 s (134 irreducible k-points) to 13 s (896 irreducible k-points) on 4 vCPUs (AMD EPYC), summing to 31 s.", "Together these used 25 vCPU-minutes."]}}